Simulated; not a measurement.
{"formula": "Be2Si2AsP3", "space_group": "C2", "property": "point defect", "of": {"defect": "Al on Be's site"}, "method": {"name": "r²SCAN supercell at one k-point, searched from several starting structures in PBEsol, corrected for its size, and set against HSE06's band edges", "program": "VASP 6.6.1, with our DFT code for the band edges and the permittivity, and pydefect 0.10.1 for the correction", "known_error": "Twenty donors' levels were 0.15 eV from measured ones on average, but the seven deeper than 0.1 eV were 0.4 off and the worst 1.4; formation energies were 0.5 eV off for Schottky and Frenkel pairs, nearly all in halides, and a like calculation of neutral oxygen vacancies was 0.8 eV off."}, "notes": ["Charges from +1 to −1 were calculated, in a supercell of 48 atoms whose images lie 9.7 Å apart. There, at one mean-value k-point, away from Γ, VASP relaxed eleven defect structures with PBEsol, and then, with r²SCAN, the best at each charge that the defect held. A relaxation stops, often at its first step in the second functional, once it is predicted to gain under 4 meV more in the first or 8 meV in the second, and that gain is counted. One that runs out of steps may have up to 50 meV left. The size correction (after Kumagai and Oba) uses a static permittivity of 9.9 to 10.3 by axis.", "Only the nearest neighbours are listed, so longer bonds may be left out.", "The remaining notes are on the crystal's structure and ground state.", "The gap in r²SCAN is typically 20 to 30% too narrow, by our tests."], "caution": "Some of these results are doubtful; see the notes after them.", "values": {"host_band_gap_eV": 1.68, "stable_charges": [1, 0], "transition_levels": [{"charges": "+1/0", "above_valence_band_eV": 1.63, "below_conduction_band_eV": 0.05, "kind": "shallow donor"}], "formation_energy_with_fermi_level_at_valence_band_top_eV": {"+1": -0.51, "0": 1.12}, "formation_energy_with_fermi_level_in_mid_gap_eV": 0.33, "growth_for_these_energies": {"favours_the_defect": "most", "chemical_potentials_from_elements_at_0_K_eV": {"Al": -1.0, "Be": -0.69}, "in_equilibrium_with": ["solid BeSiAs₂ from the Materials Project", "solid AlAs from the Materials Project", "solid SiAs (structure by analogy)"]}}, "structure": {"cell": {"a": 11.519, "b": 5.168, "c": 5.174, "beta": 116.53}, "sites": [["Be", "4c", 0.128, 0, 0.8702], ["Si", "4c", 0.1268, 0.4867, 0.3824], ["As", "2a", 0, 0.761, 0], ["P", "2b", 0, 0.2283, 0.5], ["P", "4c", 0.25, 0.2424, 0.2379]], "relaxed_in": "r²SCAN", "starting_structure": "a calculated one from the Open Quantum Materials Database"}, "ground_state": {"method": "r²SCAN", "program": "our DFT code", "energy_above_hull_meV_per_atom": 4, "magnetic_order": "none"}, "notes_on_the_results": {"notes": ["Aligned by the mean electrostatic potential, HSE06's valence-band top lies 0.31 eV below r²SCAN's, and its conduction-band bottom 0.08 eV above r²SCAN's, whose gap is 1.29 eV with the supercell's settings. Unless it is said below, a deep level stays put while those edges move, so its depth changes by that edge's shift.", "The level (+1/0) is shallow: no deeper state of its electron was found by a search that began in PBEsol, and a hydrogen-like model with a calculated band mass of 0.37 free-electron masses binds it by roughly 0.05 eV.", "At a charge of +1, it has 3 P at 2.32 Å and 1 As at 2.38 Å, where Be had 3 P at 2.18 Å and 1 As at 2.24 Å.", "These energies put the crystal 4 meV per atom above its competing phases of other formulas, which is within the functional's error, so it is taken as level with them, which narrows the chemical potentials' range or fixes them.", "At a charge of −1 the extra electrons spread widely from each of the search's usual starting structures that settled in PBEsol, whose conduction band lies too low. So four distorted starting structures were relaxed again at a k-point where that band lies 0.73 eV higher. The lowest structure that kept those electrons localised was relaxed in r²SCAN at the usual k-point, and kept them there too.", "With the Fermi level at the valence-band top, the formation energy is 4.32 eV at a charge of −1. By these runs that charge is never stable, and in a larger cell the defect may not keep it.", "With the Fermi level less than 0.51 eV above the valence-band top its energy is below zero, so it would form until it had pushed the Fermi level back."]}, "run_times": {"this_property": ["Our DFT code, r²SCAN single point (8 atoms, 75 k-points): 9 s on 4 vCPUs (AMD EPYC).", "Our DFT code, HSE06 single point with band energies (8 atoms, 128 k-points, bands at 1 k-point): 62 s on 16 vCPUs (AMD EPYC).", "Our DFT code, r²SCAN single point with band energies (8 atoms, 128 k-points, bands at 4 k-points): 11 s on 4 vCPUs (AMD EPYC).", "Our DFT code, r²SCAN DFPT Γ-point phonons, permittivity and Born charges with their ground state (8 atoms, 144 k-points, 9×9×9 k-mesh for the density and further k-points of its own for the field's response): 47 s on 16 vCPUs (AMD EPYC).", "pydefect, finite-size charge corrections, 11 runs: 2 to 3 s each on 4 vCPUs (AMD EPYC), summing to 25 s.", "Its runs, timed or not, include those on the perfect crystal, and any on an element, but not those behind its hull of competing phases."]}}